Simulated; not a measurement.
{"step": "SiH3CH3* → CH3* + SiH3*", "covered_by": "Co*, 24 in the cell, or 20.5 a nm²", "face": "CoSi(100)", "about": "Part of a network of reactions for the thermal atomic layer deposition of CoSi on itself. The slab was cut from the crystal at rev-vdW-DF2's lattice (a = 4.419 Å), and is 7.5 Å thick, with its lowest 50% of atoms held and Co and Si outermost. In rev-vdW-DF2 it had the lowest surface energy, by only 1 to 3%, of 29 endings of 6 low-index faces that aren't polar, each in its smallest cell, at chemical potentials midway between those of the film's equilibria with its two neighbouring solids. In rev-vdW-DF2's tests of this slab with Cl, CO and an adatom, a finer k-mesh than the energies' moved an energy of adsorption by up to 0.008 eV (0.5%), a wider cell (where the site was the same) by 0.005 eV (0.3%), and more held layers by 0.01 eV (0.7%), where the percentages are of those energies' mean size. The clean slab has no moment in rev-vdW-DF2, but r²SCAN+rVV10 has a magnetic state that is 20 meV an atom lower, which isn't used.", "method": "Plane-wave PAW DFT in our DFT code. rev-vdW-DF2 made the structures and vibrations, from starts that learned potentials proposed, and r²SCAN+rVV10, optB88-vdW and RPBE are single points on those structures. optB88-vdW is close kin to rev-vdW-DF2, so their agreement shows little. RPBE has no dispersion, so it binds large fragments too weakly, to the slab and to each other. A star marks what is adsorbed. Energies are electronic, with no zero-point energy unless they say so. PET-MAD ran with D3 dispersion. The slab is Co48Si48, with its lowest 48 atoms held, in a cell of 1.17 nm² by 27.5 Å, with a dipole correction. Its k-mesh is 2×2 shifted for structures and 3×3 for energies, which are extrapolated from a Gaussian smearing of 0.2 eV. Each energy had a search for lower electronic states. rev-vdW-DF2's also tested for a magnet, and the other methods have spin only where it found one. In a bond or a structure the slab's atoms are marked (s) and the layer's (l), and z is from the slab's highest atom under the layer alone. Atoms count as bonded within 1.22 times the sum of their covalent radii plus 0.1 Å, and hollows of different stacking aren't told apart. Wavenumbers are with the slab held still, so by the reduced mass the stretch of a bond to one of its atoms is too low, by up to about half where that atom is much the lighter. The layer is held still too, so the stretch of a heavy atom's bond to one of its light atoms can be several times too low. The layer serves as the surface. Its atoms stay near their places in the lowest arrangement found in which all touch the slab, and none of the slab's moves by over about 1.8 Å. Each energy is taken against that layer alone. Whatever the equation names is added to the whole layer. Whether such a layer would form, or last at a process's temperature, isn't tested here. Each reactant and product is at its lowest found, in a cell of its own with the whole layer.", "the_layer_alone_in_rev-vdW-DF2": {"copies_by_their_bonds": {"Co to 1 Co and 1 Si": 12, "Co to 2 Co and 3 Si": 6, "Co to 3 Co and 2 Si": 6}, "contacts_of_bonding_length_between_copies": {"Co–Co": 72}}, "search": "The learned potential PET-MAD began 36 scans and 80 guesses with the bonds half made, and refined the lowest. DFT tried 4 of its lowest paths, and a lower one may exist. Moves between sites are taken to be faster than the step.", "known_errors": ["Against 15 barriers of small molecules on Ru, Rh, Ir and NiAl, derived from measurements (three are those of functionals that match molecular beams, one of them RPBE), the mean absolute error was 0.41 eV (46% of the mean size) in rev-vdW-DF2, 0.50 (55%) in r²SCAN+rVV10, 0.35 (39%) in optB88-vdW and 0.16 (18%) in RPBE. On average rev-vdW-DF2 put the 7 from the gas 0.56 eV (77%) too low, the 5 splittings on the surface 0.29 eV (31%) too low and the 3 recombinations 0.28 eV (22%) too high. In rev-vdW-DF2, 29 differences between them of over 0.2 eV (0.87 on average) were 58% off, and 86% had the right sign. So rev-vdW-DF2 missed our pass mark (0.2 eV and 25%, with differences under 50% off and 85% right in sign). RPBE met it. Trends between faces are barely tested. No measured case had a halogen, a precursor or a large ligand, or was on Mo or a silicide.", "That check is of clean faces. Among spectators only two values were checked, water's binding among O on Ru and CO's barrier to burning among O on Rh (with 0.44 of a layer, against the measured 0.5), and the mean absolute error was 0.18 eV (20% of the mean size) in rev-vdW-DF2, 0.33 (37%) in r²SCAN+rVV10, 0.18 (21%) in optB88-vdW and 0.27 (30%) in RPBE. These are too few for a pass.", "A lower arrangement may exist. A fragment that is no step's reactant has seldom had such a start.", "Of 161 random states and tops on covered faces, a search twice as long from another seed found one lower by over 0.1 eV for 29 (18%), by 1.12 eV at most, and only a higher one for 25. It found one for 1 of the 2 that had none.", "In 14 random cases with no spin in the narrower cells, VASP's r²SCAN+rVV10 gave the saddles' heights over their two ends within 0.008 eV of this program's on average (1.0% of their mean size), and 0.04 eV at worst."], "outcome": "On the lowest proposed path DFT couldn't converge this step's saddle, so the barrier is only an estimate, which may be too high or too low. The top is no stationary point: DFT relaxed it with its reacting coordinates held where PET-MAD's path was highest, and with springs on any other bond within the adsorbate that was about to part. ", "top_above_the_free_molecule_eV": {"clean": {"rev-vdW-DF2": -0.34, "r²SCAN+rVV10": -0.47, "optB88-vdW": -0.26, "RPBE": 0.55}}, "top_above_the_products_eV": {"clean": {"rev-vdW-DF2": 0.95, "r²SCAN+rVV10": 1.16, "optB88-vdW": 0.83, "RPBE": 0.94}}, "reaction_energy_eV": {"covered": {"rev-vdW-DF2": -0.47, "r²SCAN+rVV10": -0.69, "optB88-vdW": -0.34, "signs": "agree"}}, "in_rev-vdW-DF2": {"apart": {"SiH3CH3*": "Si to 2 Co; H to 1 Co (×2)", "CH3*": "C to 2 Co", "SiH3*": "Si to 5 Co; H to 1 Co (×2)"}, "at_the_top": {"bonds_to_the_slab_Å": {"Si5–Co(l)": [2.29, 2.31, 2.72], "H6–Co(l)": [1.57], "H7–Co(l)": [1.64, 1.77]}, "own_bonds_Å": {"C1–H2": 1.1, "C1–H3": 1.1, "C1–H4": 1.1, "C1–Si5": 1.91, "Si5–H6": 1.73, "Si5–H7": 1.78, "Si5–H8": 1.5}, "bader_charge_e": -0.11, "bader_charges_e": {"C1": -0.68, "H2": 0.02, "H3": 0.02, "H4": 0.02, "Si5": 1.98, "H6": -0.44, "H7": -0.39, "H8": -0.65}, "work_function_eV": {"the_layer_alone": 5.01, "with_it": 4.75}, "moment_of_the_cell_μB": {"the_layer_alone": 41.32, "with_it": 38.88}, "wavenumbers_cm-1": "33 75 114 129 165 272 402 433 603 632 685 737 857 972 1086 1206 1291 1391 1403 1627 2044 2941 3021 3036"}}, "notes": ["On the clean face, the C–Si distance is already 2.66 Å in the minimum before the saddle, which is past what counts as a bond.", "Past the top further bonds part, to give CH3* + SiH2* + H*, so the path doesn't end at the equation's products."], "doubts": ["Some of these results are doubtful; see the notes after them."], "notes_on_the_results": {"doubts": ["SiH3CH3* has a moment, but r²SCAN+rVV10 would make the whole slab a magnet. So that method ran without spin, and its energy includes rev-vdW-DF2's change with spin, of -4.42 eV.", "SiH3CH3* has a pose 0.40 eV lower in rev-vdW-DF2 that counts as broken, though its Si–H distance is only 2.05 Å, so its energy depends on where a bond is taken to end.", "In rev-vdW-DF2 2 of 4 starts of SiH3CH3* didn't stay as they were. The lowest of those became SiCH3* + 3 H*, 1.67 eV below the given state, which may be short-lived.", "On PET-MAD 38 of 40 starts of SiH3CH3* broke up, so it may split as it lands. Its state is only the lowest that stayed whole.", "CH3* has a moment, but r²SCAN+rVV10 would make the whole slab a magnet. So that method ran without spin, and its energy includes rev-vdW-DF2's change with spin, of -4.76 eV.", "SiH3* has a moment, but r²SCAN+rVV10 would make the whole slab a magnet. So that method ran without spin, and its energy includes rev-vdW-DF2's change with spin, of -4.45 eV.", "In rev-vdW-DF2 1 of 5 starts of SiH3* didn't stay as they were. The lowest of those became SiH2* + H*, 0.34 eV below the given state, which may be short-lived.", "The top has a moment, but r²SCAN+rVV10 would make the whole slab a magnet. So that method ran without spin, and its energy includes rev-vdW-DF2's change with spin, of -4.22 eV.", "The layer alone has a moment, but r²SCAN+rVV10 would make the whole slab a magnet. So that method ran without spin, and its energy includes rev-vdW-DF2's change with spin, of -4.89 eV."]}, "run_times": ["a search for a fragment's layers with the learned potential PET-MAD (124 atoms): 4,373 s on 16 vCPUs (AMD EPYC).", "anneals by molecular dynamics, and relaxations with a learned potential, and not DFT (120 atoms): 119 s on one shared H100.", "relaxations with a learned potential, and not DFT (120 atoms): 2 s on one shared H100.", "rev-vdW-DF2 relaxation of a slab in our DFT code, 4 runs (120 atoms): 285 to 376 s each on 16 vCPUs (AMD EPYC).", "rev-vdW-DF2 single point on a slab in our DFT code, with a search for lower electronic states, 3 runs (120 to 128 atoms): 258 to 592 s each on 32 vCPUs (AMD EPYC, Intel Xeon).", "a search for a fragment's poses with the learned potential PET-MAD (128 atoms): 1,120 s on 16 vCPUs (Intel Xeon).", "a search for a step's saddles with the learned potential PET-MAD (128 atoms): 7,478 s on 16 vCPUs (Intel Xeon).", "rev-vdW-DF2 search for a saddle and its ends in our DFT code, with the learned potential PET-MAD choosing the steps (128 atoms): 21,010 s on 16 vCPUs (AMD EPYC).", "r²SCAN+rVV10 single point on a slab in our DFT code, with a search for lower electronic states, 2 runs (120 to 128 atoms): 289 to 440 s each on 16 vCPUs (AMD EPYC, Intel Xeon).", "rev-vdW-DF2 single point on a slab in our DFT code, with a search for lower electronic states, 3 runs (120 to 128 atoms): 103 to 682 s each on 16 vCPUs (AMD EPYC, Intel Xeon).", "optB88-vdW single point on a slab in our DFT code, with a search for lower electronic states, 2 runs (120 to 128 atoms): 281 to 1,026 s each on 32 vCPUs (AMD EPYC, Intel Xeon).", "RPBE single point on a slab in our DFT code, with a search for lower electronic states, 2 runs (120 to 128 atoms): 314 to 1,299 s each on 32 vCPUs (AMD EPYC, Intel Xeon).", "rev-vdW-DF2 force constants of an adsorbate by finite differences in our DFT code, 2 runs (128 atoms): 2,068 to 2,398 s each on 16 vCPUs (Intel Xeon)."]}